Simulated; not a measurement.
{"formula": "Au4Zn8Ga", "space_group": "Pmm2", "property": "Mössbauer parameters", "of": {"nucleus": "197Au"}, "method": {"name": "r²SCAN", "program": "dft", "known_error": "Those of linear gold(I) were 11 to 38% too small, and those of square-planar gold(III) up to 1.9 mm/s off, most of all where the measured one is near zero."}, "notes": ["Spin–orbit coupling is left out, which can move the gradients at and beside Au. In our tests it moved some heavy elements' by next to nothing, and Bi's in Bi₂Se₃ by over half.", "Where the asymmetry is near 1, the signs and Vzz's axis say little.", "The line was fitted to shifts from −1.47 to +2.45 mm/s, so one outside that range may be further off."], "values": {"sites": {"Au1": {"isomer_shift_mm_per_s": null, "quadrupole_splitting_mm_per_s": 1.79, "Vzz_1e21_V_per_m2": 15.1, "asymmetry": 0.88, "Vzz_axis": "along c"}, "Au2": {"isomer_shift_mm_per_s": null, "quadrupole_splitting_mm_per_s": -2.44, "Vzz_1e21_V_per_m2": -22.6, "asymmetry": 0.3, "Vzz_axis": "along a (towards a neighbouring Au)"}, "Au3": {"isomer_shift_mm_per_s": null, "quadrupole_splitting_mm_per_s": -2.21, "Vzz_1e21_V_per_m2": -20.8, "asymmetry": 0.18, "Vzz_axis": "along a (towards a neighbouring Au)"}, "Au4": {"isomer_shift_mm_per_s": null, "quadrupole_splitting_mm_per_s": 2.79, "Vzz_1e21_V_per_m2": 23.3, "asymmetry": 0.92, "Vzz_axis": "along c"}}}, "structure": {"cell": {"a": 2.749, "b": 4.273, "c": 18.427}, "sites": [["Au", "1a", 0, 0, 0], ["Au", "1b", 0, 0.5, 0.1807], ["Au", "1c", 0.5, 0, 0.4816], ["Au", "1d", 0.5, 0.5, 0.6745], ["Zn", "1a", 0, 0, 0.3425], ["Zn", "1a", 0, 0, 0.6023], ["Zn", "1b", 0, 0.5, 0.4396], ["Zn", "1b", 0, 0.5, 0.9004], ["Zn", "1c", 0.5, 0, 0.1425], ["Zn", "1c", 0.5, 0, 0.866], ["Zn", "1d", 0.5, 0.5, 0.0461], ["Zn", "1d", 0.5, 0.5, 0.307], ["Ga", "1a", 0, 0, 0.7446]], "relaxed_in": "r²SCAN", "starting_structure": "a calculated one from the Alexandria database"}, "ground_state": {"method": "r²SCAN", "program": "dft", "energy_above_hull_meV_per_atom": 105, "magnetic_order": "none"}, "notes_on_the_results": {"notes": ["The parameters are for atoms at rest. Velocities are for the γ ray of 77.3 keV. The splitting has the sign of eQVzz, for the ground level's tabulated quadrupole moment Q of +547 mb (Stone, IAEA, INDC(NDS)-0833, 2021). A site's number counts its element's sites in the structure's order.", "At Au1 the isomer shift comes out as +2.34 mm/s.", "At Au2 the isomer shift comes out as +2.50 mm/s.", "At Au3 the isomer shift comes out as +2.55 mm/s.", "At Au4 the isomer shift comes out as +1.98 mm/s.", "By Löwdin's projections in the DFT code, Au2's d orbitals hold 9.77 electrons, and dxy + dx²−y² − (dxz + dyz)/2 − dz² is +0.04, with z along the axis of Vzz; Au3's d orbitals hold 9.77 electrons, and dxy + dx²−y² − (dxz + dyz)/2 − dz² is +0.05, with z along the axis of Vzz; Au4's d orbitals hold 9.70 electrons, and dxy + dx²−y² − (dxz + dyz)/2 − dz² is −0.08, with z along the axis of Vzz. These counts move charge from anions to cations, so they compare only between sites with like neighbours, and to about 0.03 electron. A positive imbalance makes Vzz more positive, but uneven p orbitals, which aren't counted, often outweigh it.", "The isomer shift is against a source in Pt, from the density at the nucleus by a straight line that is fitted to the measured shifts of 12 sites. It misses those by nearly a fifth of their range, so the shift isn't given as a value."]}, "run_times": {"this_property": ["r²SCAN single point with electric field gradients (13 atoms, 912 k-points): 2.3 min on 4 vCPUs (Intel Xeon).", "r²SCAN single point with electric field gradients on a coarser k-mesh as a check (13 atoms, 416 k-points): 2.0 min on 4 vCPUs (Intel Xeon).", "r²SCAN single point (13 atoms, 416 k-points): 39 s on 16 vCPUs (Intel Xeon).", "Together these used 28 vCPU-minutes."]}}